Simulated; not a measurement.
{"formula": "CeAm3O8", "space_group": "R-3m", "property": "magnetic ground state among collinear orders", "method": {"name": "r²SCAN", "program": "dft", "known_error": "On compounds of Ce, Yb and the actinides in our tests, it told rightly whether a magnet has a net moment or is an antiferromagnet in 29 of 41, and gave moments to 30 of 43 that have no magnetic order."}, "notes": ["The moments are spins alone, and a site's is that within a sphere whose radius is about 0.4 of its atom's shortest bond.", "A label such as Am1 counts that element's sites, in the structure's order.", "The values with spin–orbit coupling rest on a further run, with no atom moved and the spins started along c. All the others leave it out.", "The polarisation is averaged over about 0.1 eV.", "Nearly all the compounds of Am from which the hull is built are copies of like elements' compounds, so a missing competing phase is likelier than usual.", "r²SCAN leaves the 4f electron of trivalent Ce at the Fermi level, which can make an insulator a metal. A partly filled 4f shell has several states in r²SCAN, and a calculation can end in one that is up to 0.1 eV per atom above the lowest.", "A partly filled 5f shell has several states in r²SCAN, and a calculation can end in one that is up to 0.1 eV per atom above the lowest, with another gap and another ranking of the magnetic orders. In our tests against measurement, r²SCAN bound trivalent americium too weakly, by about 0.8 eV for each Am atom, and tetravalent by 0.4. So it can make americium divalent where it really isn't.", "The moments on americium are the spins alone, without the orbital moment, which opposes the spin and is usually as large or larger. The real moments on americium, and their order, may be quite different, or they may vanish.", "r²SCAN can give a metal moments that are too large, or that the real one lacks, and can choose the wrong order."], "caution": "Some of these results are doubtful; see the notes after them.", "values": {"magnetic_order": "ferromagnetic", "kind_of_order_is_decided_in_this_method": false, "net_moment_μB_per_formula_unit": 15.0, "magnetisation_T": 1.11, "site_moments_μB": {"Ce": 0.07, "Am1": 4.79, "Am2": 4.87, "O1": -0.14, "O2": -0.18, "O3": -0.03, "O4": -0.2}, "spin_polarisation_at_fermi_level_percent": 100, "whole_band_gap_of_the_insulating_spin_eV": 2.66, "with_spin_orbit": {"sizes_of_spin_moments_μB": {"Am": {"from": 4.54, "to": 4.64}, "O": {"from": 0.03, "to": 0.17}}, "net_spin_moment_μB_per_formula_unit": 14.51}, "without_it_on_the_same_k_points": {"sizes_of_spin_moments_μB": {"Am": 4.84, "O": {"from": 0.03, "to": 0.21}}, "net_spin_moment_μB_per_formula_unit": 15.0}, "list_of_orders": [{"order": "parallel spins", "energy_meV_per_magnetic_atom": 0}, {"order": "spins opposed in none of the Am1–Am1 pairs at 3.80 Å, none of the Am1–Am2 pairs at 3.81 Å and all of the Am2–Am2 pairs at 6.69 Å", "energy_meV_per_magnetic_atom": 0.9}, {"order": "spins opposed in none of the Am1–Am1 pairs at 3.80 Å, half of the Am1–Am2 pairs at 3.81 Å and all of the Am2–Am2 pairs at 6.69 Å", "energy_meV_per_magnetic_atom": 46}]}, "structure": {"cell": {"a": 3.804, "c": 37.617}, "sites": [["Ce", "3a", 0, 0, 0], ["Am", "3b", 0, 0, 0.5], ["Am", "6c", 0, 0, 0.2493], ["O", "6c", 0, 0, 0.0638], ["O", "6c", 0, 0, 0.1869], ["O", "6c", 0, 0, 0.312], ["O", "6c", 0, 0, 0.4387]], "relaxed_in": "r²SCAN", "starting_structure": "a guess, made by putting other elements into another crystal's structure, with its cell estimated from like compounds, by learned potentials and a fit to DFT's volumes"}, "ground_state": {"method": "r²SCAN", "program": "dft", "energy_above_hull_meV_per_atom": 7}, "notes_on_the_results": {"notes": ["By their coarse meshes of k-points, the list's energies can be several meV off.", "The magnetic order is undecided, since the lowest states are too close to rank with confidence. One of them has opposed spins and no net moment, and the values are for another.", "This is the lowest state found from 15 collinear starts. The list's distances and energies, per Am, are from rougher runs with fewer k-points, on the structure relaxed from parallel spins. With the full k-points, and relaxed only where that promised a gain, the best other state lies 1.1 meV per Am higher. The list leaves out further states, from +54 up.", "It is a half-metal, with its gap in the minority spin. r²SCAN puts the filled 5f levels of americium too high and the empty ones too low, which can close a gap, and then makes its magnetic order and spin polarisation unreliable. Such salts are usually insulators, so the real crystal may well have a gap."]}}